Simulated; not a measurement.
{"formula": "Ba3MnSn2O9", "space_group": "P-3m1", "property": "effective masses", "method": {"name": "r²SCAN+U without spin–orbit coupling or phonons, as the bare bands' conductivity masses, averaged over each edge's carriers at 300 K", "program": "The DFT code and BoltzTraP2 26.3.1", "known_error": "We have no test on magnets, whose masses depend strongly on the functional and the U."}, "notes": ["A carrier's mass is the harmonic mean over directions.", "The distance to the next band is the least at one k-point, among the states within 0.1 eV of the edge.", "The masses are averaged over magnetic domains.", "The moments are held in their order, which a real crystal may have lost at 300 K. Another order, even of nearly the same energy, can halve or double a heavy mass.", "These masses can depend strongly on the U, and with the same U two codes differed by a quarter in one of our tests. Real carriers in such a crystal may hop as small polarons, which are left out.", "The remaining notes are on the crystal's structure and ground state.", "In our tests on oxides, the gap in r²SCAN with a U missed measured ones by 0.5 eV on average, and was about as often too wide as too narrow.", "r²SCAN+U can choose the wrong magnetic order, or give one to a crystal that really has none."], "caution": "Some of these results are doubtful; see the notes after them.", "values": {"electron_mass_mₑ": 0.59, "electron_density_of_states_mass_mₑ": 0.61, "effective_density_of_conduction_states_at_300_K_per_cm3": 1.2e+19, "distance_to_the_next_conduction_band_of_its_spin_eV": 0.52, "hole_mass_mₑ": 2.2, "hole_masses_by_direction_mₑ": {"in the ab plane": 2.2, "along c": 2.2}, "hole_density_of_states_mass_mₑ": 6.2, "effective_density_of_valence_states_at_300_K_per_cm3": 3.9e+20, "distance_to_the_next_valence_band_of_its_spin_eV": 0.0}, "structure": {"cell": {"a": 5.736, "c": 7.024}, "sites": [["Ba", "1a", 0, 0, 0], ["Ba", "2d", "1/3", "2/3", 0.337], ["Mn", "1b", 0, 0, 0.5], ["Sn", "2d", "1/3", "2/3", 0.8272], ["O", "3e", 0.5, 0, 0], ["O", "6i", 0.1606, 0.8394, 0.6597]], "relaxed_in": "r²SCAN+U (U = 1.7 eV on Mn)", "starting_structure": "a calculated one from the Alexandria database"}, "ground_state": {"method": "r²SCAN+U", "program": "dft", "energy_above_hull_meV_per_atom": 49, "magnetic_order": "antiferromagnetic"}, "notes_on_the_results": {"notes": ["Two bands of one spin meet at the valence top.", "The gap of these bands, 1.13 eV, is well under HSE06's, 2.13, but HSE06 can overstate the gaps of such compounds, so either may be the nearer.", "The magnetic cell is twice as large as the crystal's primitive cell. That folds the bands, so the next band can be the same one, brought from another wavevector."]}, "run_times": {"this_property": ["r²SCAN+U single point with band energies, 6 runs (30 atoms, 144 k-points, spin-polarised): from 42 s (bands at 39 k-points) to 2.2 min (bands at 320 k-points) on 16 vCPUs (AMD EPYC), summing to 9.5 min.", "BoltzTraP2, band interpolation and Boltzmann transport (30 atoms, 22 bands, 707 irreducible k-points): 24 s on 4 vCPUs (Intel Xeon).", "Together these used 2.6 vCPU-hours."]}}